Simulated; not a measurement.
{"formula": "SrSn5", "space_group": "Immm", "property": "optical response and colour of a metal", "method": {"name": "r²SCAN", "program": "dft", "known_error": "In our tests on 21 metals, its reflectance near 633 nm missed the measured one by 4 percentage points in the median, but by 19 to 28 in copper, TiN and AuAl₂, and in an earlier test by 38 in VN."}, "notes": ["The spectrum is that of independent particles, without local fields or spin–orbit coupling. The free electrons' damping isn't calculated, but taken as 0.1 eV. The transitions between bands are smeared by 0.1 eV, and their lifetimes, which would smooth peaks and dips, are left out.", "A reflectance is a flat surface's at normal incidence, and the colour is that of its mirror reflection in daylight. They and ε are means over polarisations. The film is free-standing and has that mean ε, and the sunlight is AM1.5G. The sphere is far smaller than the wavelength, and a value for a range is a mean over photon energy.", "The lowest plasmon is taken as the first energy at which ε₁ rises through zero with an ε₂ under 2, or under 5 if that zero is sharp. The strongest peak of energy loss can lie far higher. Over 8 eV ε₁ often grazes zero, so the plasmon can be many eV wide, and another zero could have counted. Its energy hasn't been tested against measurement.", "The remaining notes are on the crystal's structure and ground state.", "r²SCAN puts grey tin, the reference for Sn, about 0.1 eV per atom too far below white tin, the metal (against the real difference in Mehl et al., arXiv:2010.07168). So a metal's formation energy can be about 0.1 eV too high for each Sn atom, as our fit to measured intermetallics also finds, with a wide scatter. That changes its energy above the hull only where elemental Sn is a competing phase."], "caution": "The crystal's structure or ground state is in some doubt; see the notes after the results.", "values": {"unscreened_plasma_energy_of_free_electrons_eV": 6.04, "least_unscreened_plasma_energy_over_polarisations_eV": 3.82, "polarisation_of_plasmon_and_onset": "along c", "lowest_plasmon_eV": 12.84, "interband_onset_eV": null, "reflectance_percent": {"450 nm": 72, "550 nm": 74, "633 nm": 76, "650 nm": 76}, "permittivity_at_633_nm": {"ε1": -21, "ε2": 21}, "interband_ε2": {"0.5 eV": 101, "0.75 eV": 64, "1 eV": 53, "1.25 eV": 40, "1.5 eV": 35, "2 eV": 20, "3 eV": 9.8, "5 eV": 5.3}, "plasmonic_quality_−ε1/ε2_at_633_nm": 0.96, "colour_CIELAB": {"L*": 89, "a*": 1, "b*": 2, "C*": 2}, "sunlight_absorbed_by_an_opaque_piece_percent": 25, "daylight_through_a_10_nm_film_percent": 21, "width_of_hyperbolic_range_eV": 0.0, "absorption_of_a_small_sphere_in_water_um2_per_um3": {"400 to 700 nm": 11, "700 to 1350 nm": 2.6}, "mean_interband_ε2_from_800_to_2500_nm": 54}, "structure": {"cell": {"a": 4.521, "b": 7.132, "c": 11.007}, "sites": [["Sr", "2a", 0, 0, 0], ["Sn", "2d", 0.5, 0, 0.5], ["Sn", "8l", 0, 0.2064, 0.3354]], "relaxed_in": "r²SCAN", "starting_structure": "a calculated one from the Alexandria database"}, "ground_state": {"method": "r²SCAN", "program": "dft", "energy_above_hull_meV_per_atom": 70, "magnetic_order": "none"}, "notes_on_the_results": {"notes": ["The free electrons' plasma energy is 6.04 eV (6.7 along a, 3.8 along b and 7.1 along c). The plasmon is given for light polarised along c, where the crystal conducts best. With the transitions between bands, the lowest plasmon lies at 12.84 eV, where that polarisation's ε₁ rises through zero and ε₂, with the free electrons' part, is 0.22.", "For light polarised along c, the ε₂ of the transitions between bands is already over 1 at 0.3 eV, the lowest energy that is looked at, so no onset is given. A clear window, in which it stays under 1 just above the plasmon, is looked for only where the plasmon lies under 5 eV.", "At 633 nm, by axis, ε is −28 + 19i along a, −6.1 + 27i along b and −27 + 19i along c. Depending on the polarisation, it reflects 83% along a, 63% along b and 82% along c, a contrast of 20 points.", "The absorption of a small sphere of it in water has no strong, clear peak between 0.5 and 5 eV, but rises to 104 μm² per μm³ by 5 eV. The sphere's plasmon needs ε₁ near −3.5 and a small ε₂.", "From 0.85 eV to 1.53 eV, ε₁ is negative for one polarisation and positive for another. But to count as hyperbolic it has to be larger in size than ε₂ in both, and no such range is 0.05 eV wide. Within that stretch it comes nearest at 1.28 eV, where ε is −49 + 53i along a, 11 + 34i along b and −39 + 35i along c.", "The remaining notes are on the crystal's structure and ground state.", "Learned potentials relaxed some other structures of this formula and put them higher, and DFT didn't calculate them, so one may still be lower."]}, "run_times": {"this_property": ["r²SCAN single point with independent-particle optics (6 atoms, 320 k-points, 80-point k-mesh for the optics, 96 bands, k·p interpolation between the k-points): 75 s on 4 vCPUs (AMD EPYC)."]}}